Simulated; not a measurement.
{"material": "monolayer MoS₂ on Cd(0001)", "family": "contacts to monolayer semiconductors", "design": {"channel": "MoS2", "contact": "Cd", "face": null}, "system": "monolayer MoS₂ on Cd(0001)", "channel": "MoS₂", "contact": "Cd", "contact_structure": "hcp", "contact_face": "(0001)", "method": "One unstrained sheet on a slab of the contact, relaxed in r²SCAN+rVV10 by our DFT code, with 0.1 eV of Gaussian smearing, from a structure that the learned potential PET-MAD had chosen and relaxed. The free sheet's HSE06 band edges, with spin–orbit shifts from r²SCAN in VASP, are placed by the electrostatic potential at the sheet's innermost atoms. The values are the cells' weighted mean.", "check_against_measurements": {"summary": "Against published spectra of 18 monolayers on clean conductors (such as those of Bruix et al.), hole barriers were 0.20 eV off (root mean square, and 0.64 at worst), and the change from one channel to another 0.13 eV off, while three monolayer transistors' electron barriers (Xing et al. and Liu et al.) were 0.16 to 0.63 eV under the calculated ones. The change from one contact to another is much less sure: in those spectra it was 0.23 eV off, no better than predicting no change (0.20), and in devices, mostly of thicker flakes that were calculated as one sheet, it was 0.34 eV off against 0.42, a gain that rests on one laboratory's series, with only 5 of 14 large calculated changes measured at half their size or more. One more measured contact gave no result, as its relaxation didn't settle. A later comparison, with one spectrum each of MoSSe, WSSe, PtTe₂, phosphorene, arsenene and PbI₂ (such as that of Sakano et al.), was worse: their hole barriers were 0.38 eV off (0.73 for phosphorene), and a change of channel 0.41 eV, against 0.73 for predicting none. Beyond those, only the dichalcogenides of Mo and W, PtSe₂, InSe and GaSe were compared. The other properties, the metallic compounds and most of the other contacts weren't.", "properties": {"electron barrier": {"bar": "missed, with an error of 0.23 eV in a change of contact in spectra, against 0.20 for predicting no change, though it met the bar in devices and, over all the spectra, for a change of channel", "least_change_taken_as_resolved": "0.45 eV"}, "hole barrier": {"bar": "missed, with an error of 0.23 eV in a change of contact in spectra, against 0.20 for predicting no change, though it met the bar in devices and, over all the spectra, for a change of channel", "least_change_taken_as_resolved": "0.45 eV"}}, "failed": {"a barrier's change between two contacts, against spectra": "an error in a change of 0.23 eV, against a bar of 0.40 and 0.20 for predicting no change, though it beat that against devices"}}, "limits": "This is an ideal, clean and static contact to an undoped sheet, unlike a metal that is evaporated straight onto one. The free sheet's edges are moved rigidly, which leaves out the contact's screening of the gap and the mixing of their states. Barriers read from transistors can be far lower. Only Fe, Co and Ni have spin, and no charge density wave is looked for. The sheet can shift one thin slab's work function by up to about 0.3 eV.", "definitions": "The electron barrier is the sheet's conduction edge less the Fermi level, and the hole barrier the Fermi level less its valence edge. The spacing is between the two facing planes of atoms. The work of separation parts the two without letting either relax.", "free_sheet": {"lattice_A": [3.172, 3.172], "ionisation_energy_eV": 6.305, "electron_affinity_eV": 4.228}, "values": {"electron_barrier_eV": 0.227, "hole_barrier_eV": 1.851, "work_function_of_slab_underside_eV": 3.849, "vacuum_level_change_on_adding_sheet_eV": 0.621, "rigid_work_of_separation_J_per_m2": 0.506, "spacing_between_outer_planes_A": 3.115}, "cells": [{"contact_thickness": "4 planes", "contact_strains": [-0.0122, -0.0122], "area_A2": 139.44, "weight": 0.5, "values": {"electron_barrier_eV": 0.239, "hole_barrier_eV": 1.839, "work_function_of_slab_underside_eV": 3.906, "vacuum_level_change_on_adding_sheet_eV": 0.577, "rigid_work_of_separation_J_per_m2": 0.503, "spacing_between_outer_planes_A": 3.141}, "largest_force_eV_per_A": 0.011, "structure_from_learned_potential": {"cell_A": [[12.689, 0.0, 0.0], [-6.345, 10.989, 0.0], [0.0, 0.0, 29.362]], "symbols": ["Mo", "S", "S", "Mo", "S", "S", "Mo", "S", "S", "Mo", "S", "S", "Mo", "S", "S", "Mo", "S", "S", "Mo", "S", "S", "Mo", "S", "S", "Mo", "S", "S", "Mo", "S", "S", "Mo", "S", "S", "Mo", "S", "S", "Mo", "S", "S", "Mo", "S", "S", "Mo", "S", "S", "Mo", "S", "S", "Cd", "Cd", "Cd", "Cd", "Cd", "Cd", "Cd", "Cd", "Cd", "Cd", "Cd", "Cd", "Cd", "Cd", "Cd", "Cd", "Cd", "Cd", "Cd", "Cd", "Cd", "Cd", "Cd", "Cd", "Cd", "Cd", "Cd", "Cd", "Cd", "Cd", "Cd", "Cd", "Cd", "Cd", "Cd", "Cd", "Cd", "Cd", "Cd", "Cd", "Cd", "Cd", "Cd", "Cd", "Cd", "Cd", "Cd", "Cd", "Cd", "Cd", "Cd", "Cd", "Cd", "Cd", "Cd", "Cd", "Cd", "Cd", "Cd", "Cd", "Cd", "Cd", "Cd", "Cd", "Cd", "Cd", "Cd", "Cd", "Cd", "Cd", "Cd", "Cd", "Cd", "Cd", "Cd", "Cd"], "positions_A": [[6.415, 10.773, 20.796], [6.414, 12.603, 22.359], [6.417, 12.607, 19.24], [4.832, 13.52, 20.797], [4.829, 15.351, 22.358], [4.83, 15.352, 19.241], [3.242, 16.261, 20.797], [3.242, 18.098, 22.354], [3.242, 18.096, 19.242], [1.654, 19.016, 20.797], [1.655, 20.846, 22.359], [1.662, 20.846, 19.24], [9.588, 10.77, 20.8], [9.586, 12.603, 22.36], [9.586, 12.603, 19.243], [8.001, 13.517, 20.798], [8.0, 15.352, 22.356], [8.007, 15.355, 19.242], [6.412, 16.269, 20.796], [6.415, 18.098, 22.359], [6.417, 18.099, 19.24], [4.833, 19.015, 20.797], [4.828, 20.844, 22.361], [4.833, 20.846, 19.244], [12.757, 10.774, 20.801], [12.76, 12.605, 22.362], [12.76, 12.606, 19.245], [11.173, 13.519, 20.802], [11.175, 15.351, 22.361], [11.176, 15.348, 19.243], [9.592, 16.268, 20.801], [9.587, 18.1, 22.36], [9.591, 18.096, 19.244], [8.001, 19.011, 20.797], [8.001, 20.845, 22.357], [7.998, 20.851, 19.241], [15.933, 10.77, 20.798], [15.933, 12.603, 22.356], [15.937, 12.6, 19.241], [14.345, 13.52, 20.798], [14.346, 15.35, 22.36], [14.346, 15.351, 19.241], [12.762, 16.266, 20.799], [12.76, 18.099, 22.358], [12.762, 18.103, 19.242], [11.173, 19.014, 20.799], [11.174, 20.846, 22.358], [11.17, 20.843, 19.24], [-3.672, 9.83, 15.912], [-3.326, 6.942, 16.141], [-0.997, 8.679, 15.848], [1.348, 10.4, 16.044], [-0.664, 5.785, 15.841], [1.678, 7.516, 15.77], [4.021, 9.261, 15.922], [-0.326, 2.89, 15.855], [1.998, 4.625, 16.108], [4.339, 6.364, 15.878], [6.685, 8.088, 15.919], [0.006, 0.001, 15.754], [2.353, 1.735, 15.924], [4.681, 3.481, 15.916], [7.027, 5.208, 15.807], [5.02, 0.576, 15.811], [7.35, 2.306, 15.846], [9.692, 4.054, 15.835], [10.023, 1.167, 16.036], [-2.004, 10.025, 12.899], [-1.67, 7.133, 12.899], [0.668, 8.868, 12.899], [3.005, 10.604, 12.899], [1.002, 5.977, 12.899], [3.339, 7.712, 12.899], [5.677, 9.447, 12.899], [1.336, 3.085, 12.899], [3.673, 4.82, 12.899], [6.011, 6.555, 12.899], [-4.341, 8.29, 12.899], [1.67, 0.193, 12.899], [4.007, 1.928, 12.899], [6.345, 3.663, 12.899], [8.682, 5.398, 12.899], [6.678, 0.771, 12.899], [9.016, 2.506, 12.899], [-1.336, 4.241, 12.899], [11.687, 1.35, 12.899], [-3.673, 9.832, 9.96], [-3.339, 6.94, 9.96], [-1.002, 8.676, 9.96], [1.336, 10.411, 9.96], [-0.668, 5.784, 9.96], [1.67, 7.519, 9.96], [4.007, 9.254, 9.96], [-0.334, 2.892, 9.96], [2.004, 4.627, 9.96], [4.341, 6.362, 9.96], [6.678, 8.097, 9.96], [0.0, 0.0, 9.96], [2.338, 1.735, 9.96], [4.675, 3.47, 9.96], [7.012, 5.205, 9.96], [5.009, 0.578, 9.96], [7.346, 2.314, 9.96], [9.684, 4.049, 9.96], [10.018, 1.157, 9.96], [-2.004, 10.025, 7.0], [-1.67, 7.133, 7.0], [0.668, 8.868, 7.0], [3.005, 10.604, 7.0], [1.002, 5.977, 7.0], [3.339, 7.712, 7.0], [5.677, 9.447, 7.0], [1.336, 3.085, 7.0], [3.673, 4.82, 7.0], [6.011, 6.555, 7.0], [-4.341, 8.29, 7.0], [1.67, 0.193, 7.0], [4.007, 1.928, 7.0], [6.345, 3.663, 7.0], [8.682, 5.398, 7.0], [6.678, 0.771, 7.0], [9.016, 2.506, 7.0], [-1.336, 4.241, 7.0], [11.687, 1.35, 7.0]]}, "structure_after_dft": {"cell_A": [[12.689, 0.0, 0.0], [-6.345, 10.989, 0.0], [0.0, 0.0, 29.362]], "symbols": ["Mo", "S", "S", "Mo", "S", "S", "Mo", "S", "S", "Mo", "S", "S", "Mo", "S", "S", "Mo", "S", "S", "Mo", "S", "S", "Mo", "S", "S", "Mo", "S", "S", "Mo", "S", "S", "Mo", "S", "S", "Mo", "S", "S", "Mo", "S", "S", "Mo", "S", "S", "Mo", "S", "S", "Mo", "S", "S", "Cd", "Cd", "Cd", "Cd", "Cd", "Cd", "Cd", "Cd", "Cd", "Cd", "Cd", "Cd", "Cd", "Cd", "Cd", "Cd", "Cd", "Cd", "Cd", "Cd", "Cd", "Cd", "Cd", "Cd", "Cd", "Cd", "Cd", "Cd", "Cd", "Cd", "Cd", "Cd", "Cd", "Cd", "Cd", "Cd", "Cd", "Cd", "Cd", "Cd", "Cd", "Cd", "Cd", "Cd", "Cd", "Cd", "Cd", "Cd", "Cd", "Cd", "Cd", "Cd", "Cd", "Cd", "Cd", "Cd", "Cd", "Cd", "Cd", "Cd", "Cd", "Cd", "Cd", "Cd", "Cd", "Cd", "Cd", "Cd", "Cd", "Cd", "Cd", "Cd", "Cd", "Cd", "Cd", "Cd"], "positions_A": [[6.418, 10.774, 20.574], [6.419, 12.604, 22.133], [6.418, 12.61, 19.014], [4.834, 13.522, 20.578], [4.833, 15.354, 22.134], [4.831, 15.352, 19.013], [3.245, 16.266, 20.577], [3.246, 18.1, 22.132], [3.242, 18.097, 19.018], [1.659, 19.018, 20.578], [1.658, 20.849, 22.133], [1.665, 20.847, 19.014], [9.591, 10.774, 20.579], [9.59, 12.606, 22.134], [9.586, 12.604, 19.016], [8.004, 13.522, 20.578], [8.005, 15.355, 22.132], [8.008, 15.357, 19.018], [6.417, 16.27, 20.576], [6.419, 18.101, 22.132], [6.417, 18.1, 19.012], [4.833, 19.016, 20.576], [4.832, 20.846, 22.135], [4.833, 20.849, 19.015], [12.761, 10.776, 20.579], [12.764, 12.608, 22.134], [12.762, 12.606, 19.015], [11.176, 13.52, 20.578], [11.179, 15.353, 22.133], [11.176, 15.349, 19.015], [9.594, 16.27, 20.578], [9.589, 18.102, 22.134], [9.596, 18.099, 19.014], [8.004, 19.016, 20.574], [8.003, 20.846, 22.133], [8.001, 20.854, 19.016], [15.935, 10.773, 20.578], [15.936, 12.606, 22.133], [15.942, 12.602, 19.017], [14.35, 13.522, 20.576], [14.348, 15.352, 22.132], [14.35, 15.353, 19.013], [12.764, 16.269, 20.575], [12.763, 18.1, 22.134], [12.762, 18.107, 19.014], [11.176, 19.016, 20.579], [11.178, 20.848, 22.134], [11.171, 20.843, 19.015], [-3.681, 9.83, 15.89], [-3.333, 6.942, 16.036], [-1.0, 8.682, 15.826], [1.34, 10.403, 15.993], [-0.671, 5.787, 15.809], [1.671, 7.515, 15.776], [4.012, 9.261, 15.897], [-0.331, 2.89, 15.827], [1.994, 4.626, 16.028], [4.336, 6.365, 15.823], [6.675, 8.092, 15.894], [-0.003, 0.004, 15.755], [2.346, 1.732, 15.913], [4.674, 3.483, 15.908], [7.021, 5.206, 15.807], [5.01, 0.578, 15.781], [7.34, 2.308, 15.833], [9.685, 4.05, 15.809], [10.014, 1.167, 15.996], [-2.004, 10.025, 12.961], [-1.67, 7.133, 12.961], [0.668, 8.868, 12.961], [3.005, 10.604, 12.961], [1.002, 5.977, 12.961], [3.339, 7.712, 12.961], [5.677, 9.447, 12.961], [1.336, 3.085, 12.961], [3.673, 4.82, 12.961], [6.011, 6.555, 12.961], [-4.341, 8.29, 12.961], [1.67, 0.193, 12.961], [4.007, 1.928, 12.961], [6.345, 3.663, 12.961], [8.682, 5.398, 12.961], [6.678, 0.771, 12.961], [9.016, 2.506, 12.961], [-1.336, 4.241, 12.961], [11.687, 1.35, 12.961], [-3.673, 9.832, 10.178], [-3.339, 6.94, 10.178], [-1.002, 8.676, 10.178], [1.336, 10.411, 10.178], [-0.668, 5.784, 10.178], [1.67, 7.519, 10.178], [4.007, 9.254, 10.178], [-0.334, 2.892, 10.178], [2.004, 4.627, 10.178], [4.341, 6.362, 10.178], [6.678, 8.097, 10.178], [0.0, 0.0, 10.178], [2.338, 1.735, 10.178], [4.675, 3.47, 10.178], [7.012, 5.205, 10.178], [5.009, 0.578, 10.178], [7.346, 2.314, 10.178], [9.684, 4.049, 10.178], [10.018, 1.157, 10.178], [-2.004, 10.025, 7.328], [-1.67, 7.133, 7.328], [0.668, 8.868, 7.328], [3.005, 10.604, 7.328], [1.002, 5.977, 7.328], [3.339, 7.712, 7.328], [5.677, 9.447, 7.328], [1.336, 3.085, 7.328], [3.673, 4.82, 7.328], [6.011, 6.555, 7.328], [-4.341, 8.29, 7.328], [1.67, 0.193, 7.328], [4.007, 1.928, 7.328], [6.345, 3.663, 7.328], [8.682, 5.398, 7.328], [6.678, 0.771, 7.328], [9.016, 2.506, 7.328], [-1.336, 4.241, 7.328], [11.687, 1.35, 7.328]]}}, {"contact_thickness": "5 planes", "contact_strains": [-0.0122, -0.0122], "area_A2": 139.44, "weight": 0.5, "values": {"electron_barrier_eV": 0.214, "hole_barrier_eV": 1.863, "work_function_of_slab_underside_eV": 3.792, "vacuum_level_change_on_adding_sheet_eV": 0.664, "rigid_work_of_separation_J_per_m2": 0.509, "spacing_between_outer_planes_A": 3.088}, "largest_force_eV_per_A": 0.022, "structure_from_learned_potential": {"cell_A": [[12.689, 0.0, 0.0], [-6.345, 10.989, 0.0], [0.0, 0.0, 32.338]], "symbols": ["Mo", "S", "S", "Mo", "S", "S", "Mo", "S", "S", "Mo", "S", "S", "Mo", "S", "S", "Mo", "S", "S", "Mo", "S", "S", "Mo", "S", "S", "Mo", "S", "S", "Mo", "S", "S", "Mo", "S", "S", "Mo", "S", "S", "Mo", "S", "S", "Mo", "S", "S", "Mo", "S", "S", "Mo", "S", "S", "Cd", "Cd", "Cd", "Cd", "Cd", "Cd", "Cd", "Cd", "Cd", "Cd", "Cd", "Cd", "Cd", "Cd", "Cd", "Cd", "Cd", "Cd", "Cd", "Cd", "Cd", "Cd", "Cd", "Cd", "Cd", "Cd", "Cd", "Cd", "Cd", "Cd", "Cd", "Cd", "Cd", "Cd", "Cd", "Cd", "Cd", "Cd", "Cd", "Cd", "Cd", "Cd", "Cd", "Cd", "Cd", "Cd", "Cd", "Cd", "Cd", "Cd", "Cd", "Cd", "Cd", "Cd", "Cd", "Cd", "Cd", "Cd", "Cd", "Cd", "Cd", "Cd", "Cd", "Cd", "Cd", "Cd", "Cd", "Cd", "Cd", "Cd", "Cd", "Cd", "Cd", "Cd", "Cd", "Cd", "Cd", "Cd", "Cd", "Cd", "Cd", "Cd", "Cd", "Cd", "Cd", "Cd", "Cd", "Cd", "Cd", "Cd", "Cd", "Cd", "Cd", "Cd", "Cd"], "positions_A": [[6.416, 10.772, 23.772], [6.415, 12.602, 25.334], [6.418, 12.607, 22.216], [4.834, 13.52, 23.773], [4.83, 15.35, 25.334], [4.83, 15.351, 22.217], [3.243, 16.26, 23.774], [3.243, 18.097, 25.33], [3.242, 18.096, 22.219], [1.655, 19.016, 23.774], [1.655, 20.846, 25.335], [1.663, 20.846, 22.216], [9.589, 10.77, 23.775], [9.586, 12.603, 25.336], [9.587, 12.602, 22.218], [8.001, 13.517, 23.774], [8.001, 15.351, 25.332], [8.008, 15.355, 22.218], [6.413, 16.269, 23.772], [6.416, 18.098, 25.335], [6.417, 18.098, 22.215], [4.834, 19.014, 23.772], [4.829, 20.844, 25.337], [4.834, 20.846, 22.219], [12.758, 10.774, 23.777], [12.76, 12.604, 25.338], [12.761, 12.606, 22.22], [11.174, 13.518, 23.777], [11.176, 15.351, 25.337], [11.177, 15.348, 22.218], [9.593, 16.268, 23.776], [9.587, 18.099, 25.336], [9.593, 18.096, 22.22], [8.002, 19.011, 23.773], [8.002, 20.844, 25.333], [7.999, 20.851, 22.217], [15.933, 10.77, 23.774], [15.934, 12.603, 25.332], [15.938, 12.6, 22.217], [14.346, 13.519, 23.774], [14.347, 15.35, 25.336], [14.347, 15.35, 22.218], [12.762, 16.266, 23.775], [12.76, 18.098, 25.335], [12.762, 18.103, 22.218], [11.174, 19.013, 23.775], [11.175, 20.846, 25.334], [11.171, 20.842, 22.216], [-3.673, 9.829, 18.894], [-3.325, 6.942, 19.146], [-0.998, 8.679, 18.827], [1.348, 10.399, 19.04], [-0.664, 5.785, 18.817], [1.678, 7.515, 18.744], [4.021, 9.262, 18.909], [-0.326, 2.89, 18.832], [1.996, 4.625, 19.113], [4.338, 6.365, 18.86], [6.685, 8.087, 18.901], [0.005, 0.002, 18.732], [2.354, 1.736, 18.913], [4.68, 3.482, 18.9], [7.028, 5.209, 18.784], [5.019, 0.576, 18.785], [7.35, 2.306, 18.828], [9.692, 4.055, 18.814], [10.022, 1.169, 19.031], [-2.004, 10.025, 15.887], [-1.67, 7.133, 15.887], [0.668, 8.868, 15.887], [3.005, 10.604, 15.887], [1.002, 5.977, 15.887], [3.339, 7.712, 15.887], [5.677, 9.447, 15.887], [1.336, 3.085, 15.887], [3.673, 4.82, 15.887], [6.011, 6.555, 15.887], [-4.341, 8.29, 15.887], [1.67, 0.193, 15.887], [4.007, 1.928, 15.887], [6.345, 3.663, 15.887], [8.682, 5.398, 15.887], [6.678, 0.771, 15.887], [9.016, 2.506, 15.887], [-1.336, 4.241, 15.887], [11.687, 1.35, 15.887], [-3.673, 9.832, 12.929], [-3.339, 6.94, 12.929], [-1.002, 8.676, 12.929], [1.336, 10.411, 12.929], [-0.668, 5.784, 12.929], [1.67, 7.519, 12.929], [4.007, 9.254, 12.929], [-0.334, 2.892, 12.929], [2.004, 4.627, 12.929], [4.341, 6.362, 12.929], [6.678, 8.097, 12.929], [0.0, 0.0, 12.929], [2.338, 1.735, 12.929], [4.675, 3.47, 12.929], [7.012, 5.205, 12.929], [5.009, 0.578, 12.929], [7.346, 2.314, 12.929], [9.684, 4.049, 12.929], [10.018, 1.157, 12.929], [-2.004, 10.025, 9.97], [-1.67, 7.133, 9.97], [0.668, 8.868, 9.97], [3.005, 10.604, 9.97], [1.002, 5.977, 9.97], [3.339, 7.712, 9.97], [5.677, 9.447, 9.97], [1.336, 3.085, 9.97], [3.673, 4.82, 9.97], [6.011, 6.555, 9.97], [-4.341, 8.29, 9.97], [1.67, 0.193, 9.97], [4.007, 1.928, 9.97], [6.345, 3.663, 9.97], [8.682, 5.398, 9.97], [6.678, 0.771, 9.97], [9.016, 2.506, 9.97], [-1.336, 4.241, 9.97], [11.687, 1.35, 9.97], [-3.673, 9.832, 7.0], [-3.339, 6.94, 7.0], [-1.002, 8.676, 7.0], [1.336, 10.411, 7.0], [-0.668, 5.784, 7.0], [1.67, 7.519, 7.0], [4.007, 9.254, 7.0], [-0.334, 2.892, 7.0], [2.004, 4.627, 7.0], [4.341, 6.362, 7.0], [6.678, 8.097, 7.0], [0.0, 0.0, 7.0], [2.338, 1.735, 7.0], [4.675, 3.47, 7.0], [7.012, 5.205, 7.0], [5.009, 0.578, 7.0], [7.346, 2.314, 7.0], [9.684, 4.049, 7.0], [10.018, 1.157, 7.0]]}, "structure_after_dft": {"cell_A": [[12.689, 0.0, 0.0], [-6.345, 10.989, 0.0], [0.0, 0.0, 32.338]], "symbols": ["Mo", "S", "S", "Mo", "S", "S", "Mo", "S", "S", "Mo", "S", "S", "Mo", "S", "S", "Mo", "S", "S", "Mo", "S", "S", "Mo", "S", "S", "Mo", "S", "S", "Mo", "S", "S", "Mo", "S", "S", "Mo", "S", "S", "Mo", "S", "S", "Mo", "S", "S", "Mo", "S", "S", "Mo", "S", "S", "Cd", "Cd", "Cd", "Cd", "Cd", "Cd", "Cd", "Cd", "Cd", "Cd", "Cd", "Cd", "Cd", "Cd", "Cd", "Cd", "Cd", "Cd", "Cd", "Cd", "Cd", "Cd", "Cd", "Cd", "Cd", "Cd", "Cd", "Cd", "Cd", "Cd", "Cd", "Cd", "Cd", "Cd", "Cd", "Cd", "Cd", "Cd", "Cd", "Cd", "Cd", "Cd", "Cd", "Cd", "Cd", "Cd", "Cd", "Cd", "Cd", "Cd", "Cd", "Cd", "Cd", "Cd", "Cd", "Cd", "Cd", "Cd", "Cd", "Cd", "Cd", "Cd", "Cd", "Cd", "Cd", "Cd", "Cd", "Cd", "Cd", "Cd", "Cd", "Cd", "Cd", "Cd", "Cd", "Cd", "Cd", "Cd", "Cd", "Cd", "Cd", "Cd", "Cd", "Cd", "Cd", "Cd", "Cd", "Cd", "Cd", "Cd", "Cd", "Cd", "Cd", "Cd", "Cd"], "positions_A": [[6.42, 10.774, 23.417], [6.42, 12.604, 24.977], [6.419, 12.611, 21.856], [4.836, 13.522, 23.422], [4.834, 15.353, 24.979], [4.831, 15.352, 21.856], [3.246, 16.264, 23.422], [3.247, 18.099, 24.975], [3.243, 18.097, 21.864], [1.659, 19.018, 23.422], [1.659, 20.849, 24.977], [1.667, 20.846, 21.856], [9.592, 10.773, 23.422], [9.59, 12.606, 24.978], [9.586, 12.604, 21.859], [8.004, 13.522, 23.422], [8.006, 15.355, 24.976], [8.009, 15.357, 21.863], [6.417, 16.271, 23.421], [6.42, 18.101, 24.976], [6.418, 18.1, 21.855], [4.835, 19.017, 23.42], [4.833, 20.846, 24.979], [4.834, 20.849, 21.857], [12.762, 10.776, 23.423], [12.765, 12.608, 24.977], [12.762, 12.606, 21.858], [11.176, 13.521, 23.421], [11.181, 15.352, 24.977], [11.177, 15.349, 21.857], [9.596, 16.27, 23.422], [9.59, 18.101, 24.977], [9.597, 18.098, 21.856], [8.005, 19.015, 23.418], [8.004, 20.846, 24.977], [8.001, 20.854, 21.86], [15.936, 10.772, 23.423], [15.937, 12.605, 24.977], [15.944, 12.601, 21.861], [14.351, 13.521, 23.419], [14.348, 15.352, 24.976], [14.351, 15.352, 21.855], [12.765, 16.269, 23.418], [12.764, 18.099, 24.977], [12.764, 18.108, 21.857], [11.177, 19.016, 23.422], [11.18, 20.848, 24.977], [11.171, 20.842, 21.857], [-3.683, 9.828, 18.784], [-3.335, 6.942, 18.915], [-1.002, 8.682, 18.713], [1.34, 10.403, 18.875], [-0.673, 5.786, 18.708], [1.67, 7.513, 18.685], [4.01, 9.26, 18.788], [-0.332, 2.889, 18.721], [1.995, 4.623, 18.895], [4.336, 6.364, 18.737], [6.674, 8.091, 18.785], [-0.004, 0.004, 18.669], [2.346, 1.73, 18.81], [4.674, 3.482, 18.802], [7.019, 5.205, 18.703], [5.009, 0.578, 18.713], [7.338, 2.308, 18.724], [9.684, 4.048, 18.712], [10.013, 1.165, 18.884], [-2.004, 10.025, 15.875], [-1.67, 7.133, 15.875], [0.668, 8.868, 15.875], [3.005, 10.604, 15.875], [1.002, 5.977, 15.875], [3.339, 7.712, 15.875], [5.677, 9.447, 15.875], [1.336, 3.085, 15.875], [3.673, 4.82, 15.875], [6.011, 6.555, 15.875], [-4.341, 8.29, 15.875], [1.67, 0.193, 15.875], [4.007, 1.928, 15.875], [6.345, 3.663, 15.875], [8.682, 5.398, 15.875], [6.678, 0.771, 15.875], [9.016, 2.506, 15.875], [-1.336, 4.241, 15.875], [11.687, 1.35, 15.875], [-3.673, 9.832, 13.099], [-3.339, 6.94, 13.099], [-1.002, 8.676, 13.099], [1.336, 10.411, 13.099], [-0.668, 5.784, 13.099], [1.67, 7.519, 13.099], [4.007, 9.254, 13.099], [-0.334, 2.892, 13.099], [2.004, 4.627, 13.099], [4.341, 6.362, 13.099], [6.678, 8.097, 13.099], [0.0, 0.0, 13.099], [2.338, 1.735, 13.099], [4.675, 3.47, 13.099], [7.012, 5.205, 13.099], [5.009, 0.578, 13.099], [7.346, 2.314, 13.099], [9.684, 4.049, 13.099], [10.018, 1.157, 13.099], [-2.004, 10.025, 10.337], [-1.67, 7.133, 10.337], [0.668, 8.868, 10.337], [3.005, 10.604, 10.337], [1.002, 5.977, 10.337], [3.339, 7.712, 10.337], [5.677, 9.447, 10.337], [1.336, 3.085, 10.337], [3.673, 4.82, 10.337], [6.011, 6.555, 10.337], [-4.341, 8.29, 10.337], [1.67, 0.193, 10.337], [4.007, 1.928, 10.337], [6.345, 3.663, 10.337], [8.682, 5.398, 10.337], [6.678, 0.771, 10.337], [9.016, 2.506, 10.337], [-1.336, 4.241, 10.337], [11.687, 1.35, 10.337], [-3.673, 9.832, 7.505], [-3.339, 6.94, 7.505], [-1.002, 8.676, 7.505], [1.336, 10.411, 7.505], [-0.668, 5.784, 7.505], [1.67, 7.519, 7.505], [4.007, 9.254, 7.505], [-0.334, 2.892, 7.505], [2.004, 4.627, 7.505], [4.341, 6.362, 7.505], [6.678, 8.097, 7.505], [0.0, 0.0, 7.505], [2.338, 1.735, 7.505], [4.675, 3.47, 7.505], [7.012, 5.205, 7.505], [5.009, 0.578, 7.505], [7.346, 2.314, 7.505], [9.684, 4.049, 7.505], [10.018, 1.157, 7.505]]}}], "notes_on_the_results": {"notes": ["in the slab's own method the sheet's conduction edge lies at +0.06 eV from the Fermi level, so with 0.1 eV of smearing electrons enter that band and hold the Fermi level there; the electron barrier uses HSE06's edge with its spin–orbit shift, which lies at +0.17 eV from that one"]}, "run_times": ["starting structure from the learned potential PET-MAD, 2 runs (124 to 143 atoms): 54 to 105 s each on 16 vCPUs (AMD EPYC).", "r²SCAN+rVV10 relaxation in our DFT code, 2 runs (124 to 143 atoms): 623 to 1,037 s each on 60 vCPUs (AMD EPYC).", "r²SCAN+rVV10 single point in our DFT code, 2 runs (124 to 143 atoms): 225 to 382 s each on 60 vCPUs (AMD EPYC).", "r²SCAN+rVV10 single points on the whole and its two parts in our DFT code, 2 runs (124 to 143 atoms): 288 to 395 s each on 60 vCPUs (AMD EPYC)."]}